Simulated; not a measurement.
{"formula": "UPu2N4", "space_group": "Pbam", "property": "band gap", "method": {"name": "HSE06, without phonons or spin–orbit coupling", "program": "dft", "known_error": "We have no test on such magnets, and in our tests on four magnetic dioxides of actinides HSE06 missed the measured gap by 0.3 eV on average."}, "notes": ["The least direct gap is taken within one spin.", "HSE06 with spin–orbit coupling isn't set up here for magnets.", "Spin–orbit coupling, which is left out, splits a partly filled f shell, and may change this gap markedly.", "Coordinates of k are in the reciprocal axes of the conventional cell.", "The remaining notes are on the crystal's structure and ground state.", "A partly filled 5f shell has several states in r²SCAN, and a calculation can end in one that is up to 0.1 eV per atom above the lowest, with another gap and another ranking of the magnetic orders. In our tests, r²SCAN's volumes for metals with moments on uranium, plutonium or americium ran from 6% too small to 15% too large. In our tests against measurement, r²SCAN bound U₂N₃ too strongly, by 0.12 to 0.15 eV per atom, though it had UN's formation energy right.", "The ground state's moments on uranium and plutonium are the spins alone, without the orbital moments that spin–orbit coupling brings. The real moments on uranium and plutonium, and their order, may be quite different, and in many such metals they vanish.", "r²SCAN can give a metal moments that are too large, or that the real one lacks, and can choose the wrong order."], "caution": "Some of these results are doubtful; see the notes after them.", "structure": {"cell": {"a": 5.826, "b": 10.021, "c": 3.539}, "sites": [["U", "2a", 0, 0, 0], ["Pu", "4h", 0.0544, 0.3247, 0.5], ["N", "4g", 0.1474, 0.8071, 0], ["N", "4h", 0.2348, 0.0398, 0.5]], "relaxed_in": "r²SCAN", "starting_structure": "a calculated one from the Alexandria database"}, "values": {"band_gap_eV": 0.92, "gap_type": "indirect", "valence_top_at": "Γ", "conduction_bottom_at": "zone-boundary point k = (0.5, 0.5, 0.5)", "least_direct_gap_eV": 1.17, "least_direct_gap_at": "Γ", "band_gap_with_spin_orbit_eV": null}, "ground_state": {"method": "r²SCAN", "program": "dft", "energy_above_hull_meV_per_atom": 0, "band_gap_eV": 0.0, "band_gap_with_spin_orbit_eV": 0.0, "magnetic_order": "ferromagnetic"}, "notes_on_the_results": {"notes": ["Both edges belong to the majority spin.", "HSE06's state is the lower of two that were found with the d or f orbitals filled differently, by 5 meV per atom.", "The structure was relaxed as a metal's, since r²SCAN leaves it no gap.", "The remaining notes are on the crystal's structure and ground state.", "DFT can miss strong correlation in the 5f bands of uranium and plutonium, so the real states at the Fermi level may be quite different."]}, "run_times": {"this_property": ["HSE06 single point with band energies, 2 runs (14 atoms, 72 k-points, bands at 12 k-points, spin-polarised): 25 to 45 min each on 16 vCPUs (Intel Xeon).", "PBEsol+U single point, 2 runs (14 atoms, 18 k-points, spin-polarised): 30 to 49 s each on 4 vCPUs (Intel Xeon).", "PBEsol+U search for the lowest filling of the orbitals (14 atoms, 18 k-points, spin-polarised, light settings): 5.5 min on 4 vCPUs (Intel Xeon).", "Together these used 19 vCPU-hours."]}}